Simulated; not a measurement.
{"formula": "K2PbPuCl8", "space_group": "P2/m", "property": "electric field gradients and quadrupole couplings", "method": {"name": "r²SCAN+U (U = 1 eV on Pu)", "program": "dft", "known_error": "In our tests on 74 crystals, none a known magnet or with a U, 83 quadrupole couplings lay typically 10% from the measured ones, but small ones can be far off, and in four salts with nearly degenerate d orbitals Fe's Mössbauer splittings were mostly 1.6 to 3 times too large."}, "notes": ["The gradients are for atoms at rest. Vzz is the tensor's principal value of largest size. A coupling is the size of eQVzz/h, for the isotope's tabulated quadrupole moment Q (Stone, IAEA, INDC(NDS)-0833, 2021). A site's number counts its element's sites in the structure's order.", "Spin–orbit coupling is left out, which can move the gradients at and beside Pb and Pu. In our tests it moved some heavy elements' by next to nothing, and Bi's in Bi₂Se₃ by over half.", "We haven't compared a gradient at Pb with measurement, so the known error doesn't cover it.", "The remaining notes are on the crystal's structure and ground state.", "Without spin–orbit coupling, the gap in r²SCAN+U of a compound of Pb, Bi or Po can be far wider than the real one, as it is in PbTe and Bi₂Te₃.", "r²SCAN+U can choose the wrong magnetic order, or give one to a crystal that really has none."], "caution": "The crystal's structure or ground state is in some doubt; see the notes after the results.", "structure": {"cell": {"a": 6.488, "b": 8.826, "c": 7.155, "beta": 91.42}, "sites": [["K", "2i", 0, 0.2484, 0], ["Pb", "1g", 0.5, 0, 0.5], ["Pu", "1h", 0.5, 0.5, 0.5], ["Cl", "2m", 0.2437, 0, 0.186], ["Cl", "2n", 0.2744, 0.5, 0.1962], ["Cl", "4o", 0.2769, 0.2785, 0.6345]], "relaxed_in": "r²SCAN+U (U = 1 eV on Pu)", "starting_structure": "a calculated one from the Alexandria database"}, "values": {"sites": {"K": {"Vzz_1e21_V_per_m2": 1.38, "asymmetry": 0.45, "isotope": "39K", "quadrupole_coupling_size_MHz": 2.02, "highest_NQR_line_MHz": 1.04}, "Pb": {"Vzz_1e21_V_per_m2": -40.2, "asymmetry": 0.33}, "Pu": {"Vzz_1e21_V_per_m2": null}, "Cl1": {"Vzz_1e21_V_per_m2": 5.63, "asymmetry": 0.05, "Vzz_axis": "towards a neighbouring Pb", "isotope": "35Cl", "quadrupole_coupling_size_MHz": 11.1, "highest_NQR_line_MHz": 5.57}, "Cl2": {"Vzz_1e21_V_per_m2": 6.81, "asymmetry": 0.19, "Vzz_axis": "towards a neighbouring Pu", "isotope": "35Cl", "quadrupole_coupling_size_MHz": 13.5, "highest_NQR_line_MHz": 6.77}, "Cl3": {"Vzz_1e21_V_per_m2": -6.5, "asymmetry": 0.59, "isotope": "35Cl", "quadrupole_coupling_size_MHz": 12.8, "highest_NQR_line_MHz": 6.78}}}, "ground_state": {"method": "r²SCAN+U", "program": "dft", "energy_above_hull_meV_per_atom": 65, "magnetic_order": "ferromagnetic", "kind_of_order_is_decided_in_this_method": false}, "notes_on_the_results": {"notes": ["In 10²¹ V/m², Vzz comes out as −30.1 (asymmetry 0.68) at Pu. That isn't given as a value, since the f shell may be partly filled, and this calculation can't be relied on for which of its orbitals are filled.", "By Löwdin's projections, Cl1's p orbital along the axis of Vzz holds 1.79 electrons, and the two across it 1.94 each on average; Cl2's p orbital along the axis of Vzz holds 1.74 electrons, and the two across it 1.86 each on average; Cl3's p orbital along the axis of Vzz holds 1.87 electrons, and the two across it 1.76 each on average. These counts move charge from anions to cations, so they compare only between sites with like neighbours, and to about 0.03 electron. In our tests an imbalance of under 0.2 electron followed the gradient poorly.", "The gradients are those of the magnetic state, whose order, uneven filling of the orbitals or slight distortion can give a site a gradient or an asymmetry that the structure's symmetry forbids. Where it makes a site's atoms differ, the largest is given. Vzz runs from −6.50 to −6.30 at Cl3. An NQR line leaves out the hyperfine field of that order, which would split it.", "The remaining notes are on the crystal's structure and ground state.", "The ground state's moments on plutonium are the spins alone, without the orbital moments that spin–orbit coupling brings. The real moments on plutonium, and their order, may be quite different, or they may vanish.", "The magnetic order is undecided, since the lowest states are too close to rank with confidence.", "An order of the f orbitals strains the crystal by up to 0.8% and shifts atoms by up to 0.05 Å, which is averaged out in the structure that is given.", "The electrons with a U may settle in several states, and this is the lowest that a search found in this cell."]}, "run_times": {"this_property": ["r²SCAN+U single point with electric field gradients (12 atoms, 96 k-points, spin-polarised): 49 s on 16 vCPUs (Intel Xeon).", "r²SCAN+U single point (12 atoms, 96 k-points, spin-polarised): 74 s on 16 vCPUs (Intel Xeon).", "Together these used 33 vCPU-minutes."]}}